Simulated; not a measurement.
{"formula": "HgCd2O3", "space_group": "Imm2", "property": "surface energy and work function", "of": {"face": "(1 1 0)", "terminations": ["half a plane of O, with Cd at 0.55 Å, O at 1.13 Å and Cd at 1.70 Å beneath it as cut", "half a plane of O, with Hg at 0.59 Å beneath it as cut"]}, "method": {"name": "r²SCAN on a slab", "program": "dft", "known_error": "In our r²SCAN tests, work functions were 0.2 eV too low on average and up to 0.7 (37 faces of 16 crystals), and five elements' mean surface energies within 21% of measurement; compounds' are untested."}, "notes": ["The surface stress is rough: in our test on one face of a metal, it went from 0.8 to 1.9 N/m with the mesh and the thickness.", "The cut leaves half of one plane on each side, and a face that ends in a whole plane can have very different values.", "The cut breaks 8.5 Cd–O (2.19 to 2.20 Å) and 5.1 Hg–O (2.26 to 2.27 Å) bonds per nm², for the two new faces together.", "The slab's two sides differ, so its energy and stress are their means, and any pair of numbers is in the order of the terminations.", "The slab is bare and stoichiometric. A learned potential (PET-OMat) chose its cut and starting positions, from which r²SCAN relaxed it, with its middle held. A reconstruction may have been missed, and no other thickness was tried.", "The values leave out spin–orbit coupling.", "The remaining notes are on the crystal's structure and ground state.", "The ground state's two gaps alone don't show whether spin–orbit coupling has inverted the bands."], "caution": "Some of these results are doubtful; see the notes after them.", "structure": {"cell": {"a": 3.616, "b": 10.871, "c": 5.12}, "sites": [["Hg", "2a", 0, 0, 0], ["Cd", "4d", 0, 0.3329, 0.0072], ["O", "2b", 0, 0.5, 0.7689], ["O", "4d", 0, 0.1714, 0.7496]], "relaxed_in": "r²SCAN", "starting_structure": "a calculated one from the Alexandria database", "slab": {"atoms": 60, "thickness_A": 17.2, "surface_cell": {"a": 6.27, "b": 9.58, "gamma": 102.6}}}, "values": {"mean_surface_energy_J_per_m2": 0.82, "work_function_eV": null, "mean_tensile_surface_stress_averaged_over_directions_N_per_m": 0.0, "outer_atoms_move_out_from_slab_middle_A": [{"O": -0.18}, {"O": -0.14}]}, "ground_state": {"method": "r²SCAN", "program": "dft", "energy_above_hull_meV_per_atom": 136, "magnetic_order": "none"}, "notes_on_the_results": {"notes": ["The crystal has next to no gap, but the slab has one of 0.26 eV, and its Fermi level is taken at the middle of that. So its levels are unreliable, and aren't given as values.", "Relaxing forms new Cd–O bonds of 2.14 Å in place of severed ones.", "It moves Cd atoms by up to 1.9 Å, so the values are of a face that has rearranged, and may no longer end as it was cut.", "Another cut of this face gives 0.94 J/m².", "The remaining notes are on the crystal's structure and ground state.", "Another structure of this formula, one from Alexandria in space group R-3m, lies 130 meV per atom below the crystal.", "The ground state's bands, in r²SCAN, touch or overlap only slightly, and that functional can close a real gap."]}, "run_times": {"this_property": ["The learned potential PET-OMat, first guess at the structure, which DFT may not use (6 atoms): 9 s on 4 vCPUs (AMD EPYC).", "The learned potential PET-OMat, screening and relaxations of candidate slabs, 3 runs (at most 112 atoms): from 95 s (1 face) to 7.7 min (14 faces) on 16 vCPUs (AMD EPYC), summing to 11 min.", "r²SCAN relaxation in a fixed cell, 4 runs (cell with vacuum): from 35 s (18 atoms, 60 k-points, 6 steps) to 5.6 min (60 atoms, 24 k-points, 13 steps) on 16 vCPUs (AMD EPYC), summing to 11 min.", "r²SCAN single point, 7 runs: from 41 s (12 atoms, 972 k-points) to 4.1 min (60 atoms, 54 k-points, cell with vacuum) on 16 vCPUs, summing to 12 min.", "r²SCAN single point (6 atoms, 1,890 k-points): 1.9 min on 4 vCPUs (Intel Xeon).", "r²SCAN single point with band energies, 3 runs (cell with vacuum): from 2.0 min (36 atoms, 81 k-points, bands at 20 k-points) to 3.8 min (60 atoms, 54 k-points, bands at 17 k-points) on 16 vCPUs (AMD EPYC), summing to 8.0 min.", "Together these used 11 vCPU-hours.", "These runs were for 4 cuts of its faces together."]}}